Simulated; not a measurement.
{"formula": "La2Pd2Pt", "space_group": "Immm", "property": "Bader charges", "method": {"name": "r²SCAN, with Bader's analysis of the density", "program": "our DFT code", "known_error": "In our tests on over 100 crystals, our DFT code's and VASP's mean charges of an element differed by 0.01 e in the median, and by about 0.3 e at most, in perchlorates, where our DFT code's match a calculation with all the electrons."}, "notes": ["A Bader charge is not an oxidation state: in a salt it's usually smaller, and in an alloy it also counts how the atoms share the space.", "Our own script averages the atoms' charges, and gives any maximum of the density on a bond between two like atoms of a non-metal or metalloid to those atoms.", "Electrons between the atoms, as in an electride, count as an atom's unless the density has a maximum there.", "The values leave out spin–orbit coupling."], "values": {"mean_charges_e": {"La": 1.5, "Pd": -0.9, "Pt": -1.2}, "mean_basin_volumes_Å3": {"La": 21.3, "Pd": 22.8, "Pt": 26.8}}, "structure": {"cell": {"a": 4.192, "b": 6.795, "c": 8.065}, "sites": [["La", "4i", 0, 0, 0.2685], ["Pd", "4g", 0, 0.2992, 0], ["Pt", "2b", 0, 0.5, 0.5]], "relaxed_in": "r²SCAN", "starting_structure": "a calculated one from the Alexandria database"}, "ground_state": {"method": "r²SCAN", "program": "our DFT code", "energy_above_hull_meV_per_atom": 76, "magnetic_order": "none"}, "run_times": {"this_property": ["Our DFT code, r²SCAN single point with Bader charges (5 atoms, 768 k-points): 25 s on 4 vCPUs (AMD EPYC)."]}}